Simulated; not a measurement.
{"formula": "Hf2Co5B4", "space_group": "Fmmm", "property": "relaxed structure and formation energy", "method": {"name": "r²SCAN", "program": "dft", "known_error": "On magnetic metals in our tests, it missed measured formation enthalpies by 0.08 eV per atom and volumes by 2% on average. Its competing phases and elements may have used any of our builds. Put on one zero, their energies agreed within 0.13 meV per atom in nine of ten, but about one magnetic run in fifty ended in another state."}, "notes": ["The values with spin–orbit coupling rest on a further run, with no atom moved and the spins started along c. All the others leave it out.", "The hull is built from a list of measured and predicted phases of these elements, in the same method. Most of those were relaxed by a learned potential and then loosely by DFT, which in a few left the potential's cell as it was.", "In our tests the cohesive energies of 22 transition metals missed by 0.4 eV per atom on average, and a compound carries its elements' errors in proportion.", "The states at the Fermi level are averaged over about 0.1 eV.", "A label such as Co1 counts that element's sites, in the structure's order.", "The formation energy is relative to hcp Hf, ferromagnetic fcc Co (lower in r²SCAN than its usual form) and α-rhombohedral B.", "Our list of phases has no other structure of this formula, so none was compared.", "r²SCAN puts the magnetic metals Cr, Fe and Co too low in energy beside many of their compounds, so one that has been made can seem unstable, most of all where that element is among its competing phases. In our tests, the formation energies of CoSb, Co₂P, Zr₂Co, HfCo₂, FeGe, FeSi and Cr₃Si lay about 0.1 to 0.2 eV per atom above measured ones, but those of Pt's alloys with Cr or Fe (CrPt₃, FePt, FePt₃ and Fe₃Pt) lay about as far below.", "r²SCAN can give a metal moments that are too large, or that the real one lacks, and can choose the wrong order."], "structure": {"cell": {"a": 4.847, "b": 8.608, "c": 10.845}, "sites": [["Hf", "8i", 0, 0, 0.3579], ["Co", "4a", 0, 0, 0], ["Co", "8e", 0.25, 0.25, 0], ["Co", "8f", 0.25, 0.25, 0.25], ["B", "16m", 0, 0.1423, 0.1381]], "relaxed_in": "r²SCAN", "before_relaxation": {"source": "a guess, made by putting other elements into a known structure and scaling its cell", "space_group": "Fmmm", "cell": {"a": 4.906, "b": 8.857, "c": 10.64}, "sites": [["Hf", "8i", 0, 0, 0.3561], ["Co", "4a", 0, 0, 0], ["Co", "8e", 0.25, 0.25, 0], ["Co", "8f", 0.25, 0.25, 0.25], ["B", "16m", 0, 0.1615, 0.1304]]}}, "values": {"formation_energy_eV_per_atom": -0.473, "energy_above_hull_meV_per_atom": 111, "cohesive_energy_eV_per_atom": 6.03, "band_gap_eV": 0.0, "states_at_fermi_level_per_eV_per_atom": 0.45, "unenhanced_sommerfeld_coefficient_mJ_per_K2_per_mol_of_atoms": 1.07, "density_g_per_cm3": 10.2, "volume_Å3_per_atom": 10.28, "magnetic_order": "antiferromagnetic", "kind_of_order_is_decided_in_this_method": true, "net_moment_μB_per_formula_unit": 0.0, "formation_energy_with_spin_orbit_eV_per_atom": -0.473, "band_gap_with_spin_orbit_eV": 0.0, "states_at_fermi_level_with_spin_orbit_per_eV_per_atom": 0.45, "dimensions_of_bonding": 3, "is_polar": false, "nearest_neighbours_Å": {"Co–B": 1.93, "Hf–B": 2.68}, "neighbours": {"Hf": "6 B (2 at 2.68 and 4 at 2.72 Å), 10 Co (4 at 2.73, 2 at 2.87 and 4 at 2.91 Å) and 3 Hf (1 at 3.08 and 2 at 3.37 Å) [2 more B at 3.08 Å]", "Co1": "4 B at 1.93 Å, 4 Co at 2.47 Å and 4 Hf at 2.87 Å", "Co2": "4 B at 2.14 Å, 6 Co (2 at 2.42, 2 at 2.47 and 2 at 2.71 Å) and 4 Hf at 2.91 Å", "Co3": "4 B at 1.95 Å, 4 Co (2 at 2.42 and 2 at 2.71 Å) and 4 Hf at 2.73 Å [CoB₄ tetrahedron, angles 103 to 123°]", "B": "5 Co (1 at 1.93, 2 at 1.95 and 2 at 2.14 Å) and 3 Hf (1 at 2.68 and 2 at 2.72 Å)"}, "lowest_mixture_of_other_formulas": [{"formula": "HfB2", "space_group": "P6/mmm", "share_of_atoms": 0.545, "formation_energy_eV_per_atom": -1.07, "structure_is_from": "the Materials Project"}, {"formula": "Co", "share_of_atoms": 0.455}], "energy_above_that_mixture_meV_per_atom": 111}, "notes_on_the_results": {"notes": ["DFT reaches this structure both by itself and after a learned potential has taken the relaxation's first steps. No distortion of lower symmetry was looked for, except any that an order of spins or orbitals brings, so the crystal may be unstable against one."]}, "run_times": {"relaxation_and_ground_state": ["The learned potential PET-OMat, first guess at the structure, which DFT may not use (11 atoms): 11 s on 4 vCPUs (AMD EPYC).", "r²SCAN single point, 22 runs (11 atoms): from 12 s (320 k-points, light settings) to 43 s (320 k-points, spin-polarised, light settings) on 4 vCPUs (AMD EPYC), summing to 9.4 min.", "r²SCAN single point, 17 runs (spin-polarised): from 12 s (11 atoms, 320 k-points, light settings) to 45 s (22 atoms, 432 k-points) on 16 vCPUs (AMD EPYC), summing to 7.2 min.", "r²SCAN relaxation, 8 runs: from 14 s (11 atoms, 384 k-points, 8 steps) to 61 s (22 atoms, 360 k-points, spin-polarised, 5 steps) on 16 vCPUs (AMD EPYC), summing to 3.6 min.", "r²SCAN single point, 5 runs (22 atoms, 160 k-points, spin-polarised, light settings): 2.2 to 4.6 min each on 16 vCPUs (AMD EPYC), summing to 17 min.", "r²SCAN single point with band energies (22 atoms, 432 k-points, bands at 180 k-points, spin-polarised): 72 s on 16 vCPUs (AMD EPYC).", "r²SCAN single point with density of states (22 atoms, 90 k-points, 720-point k-mesh for the density of states, spin-polarised): 33 s on 16 vCPUs (AMD EPYC).", "r²SCAN+SOC single point with density of states (22 atoms, 90 k-points, 720-point k-mesh for the density of states): 1.8 min on 16 vCPUs (AMD EPYC).", "Together these used 8.9 vCPU-hours."]}}